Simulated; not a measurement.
{"formula": "CsRbGeOSe2", "space_group": "P-1", "property": "band gap", "method": {"name": "HSE06, without phonons or spin–orbit coupling, but for the values that name the coupling", "program": "dft", "known_error": "In our tests on 150 semiconductors to which it gave 1 to 4 eV, HSE06 missed the measured gap by 0.3 eV on average, and was up to about 1 eV too narrow in ionic ones."}, "notes": ["Coordinates of k are in the reciprocal axes of the conventional cell."], "caution": "The crystal's structure or ground state is in some doubt; see the notes after the results.", "values": {"band_gap_eV": 3.32, "gap_type": "indirect", "valence_top_at": "zone-boundary point k = (0.5, 0, 0.5)", "conduction_bottom_at": "Γ", "least_direct_gap_eV": 3.46, "least_direct_gap_at": "Γ", "band_gap_with_spin_orbit_eV": 3.27}, "structure": {"cell": {"a": 7.309, "b": 7.435, "c": 7.407, "alpha": 83.69, "beta": 79.45, "gamma": 74.28}, "sites": [["Cs", "2i", 0.1202, 0.1986, 0.1783], ["Rb", "2i", 0.3466, 0.6125, 0.3193], ["Ge", "2i", 0.3684, 0.03, 0.6527], ["O", "2i", 0.3854, 0.9438, 0.4254], ["Se", "2i", 0.1534, 0.3179, 0.6766], ["Se", "2i", 0.3623, 0.7952, 0.8786]], "relaxed_in": "r²SCAN+rVV10", "starting_structure": "a calculated one from the Open Quantum Materials Database"}, "ground_state": {"method": "r²SCAN+rVV10", "program": "dft", "energy_above_hull_meV_per_atom": 1, "band_gap_eV": 2.7, "magnetic_order": "none"}, "notes_on_the_results": {"notes": ["The gap with spin–orbit coupling is HSE06's, less the 0.05 eV that the coupling takes from the gap in r²SCAN on this structure.", "The remaining notes are on the crystal's structure and ground state.", "The crystal's relaxation moved far from the starting structure."]}, "run_times": {"this_property": ["HSE06 single point with band energies (12 atoms, 36 k-points, bands at 7 k-points): 29 s on 32 vCPUs (Intel Xeon).", "r²SCAN single point (12 atoms, 36 k-points): 19 s on 4 vCPUs (Intel Xeon).", "r²SCAN single point (12 atoms, 120 k-points): 33 s on 16 vCPUs (Intel Xeon).", "r²SCAN single point with band energies, 2 runs (12 atoms, 36 k-points): 9 s (bands at 36 k-points) and 31 s (bands at 130 k-points) on 16 vCPUs (Intel Xeon).", "r²SCAN+SOC single point with band energies (12 atoms, 36 k-points, with a search for the band edges over many further k-points): 33 s on 16 vCPUs (Intel Xeon).", "Together these used 45 vCPU-minutes.", "Of these, the runs added for a study of the band edges with spin–orbit coupling (methods run: r²SCAN, r²SCAN+SOC) used 30 vCPU-minutes.", "A calculation may also rest on runs that weren't added for it."]}}